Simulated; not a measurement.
{"formula": "Na2Zn2TeO6", "space_group": "C2/m", "property": "band gap", "method": {"name": "HSE06, without phonons or spin–orbit coupling, but for the values that name the coupling", "program": "dft", "known_error": "In our tests on 31 oxides and halides of Zn, Cd, Ga, In, Ge, Sn or Sb, HSE06's gap was nearly always narrower than the measured one, by 0.55 eV on average."}, "notes": ["The change that spin–orbit coupling makes to the gap is from HSE06 made self-consistent with it.", "Coordinates of k are in the reciprocal axes of the conventional cell."], "values": {"band_gap_eV": 3.89, "gap_type": "indirect", "valence_top_at": "zone-boundary point k = (0, 1, 0)", "conduction_bottom_at": "Γ", "least_direct_gap_eV": 4.01, "least_direct_gap_at": "Γ", "band_gap_with_spin_orbit_eV": 3.89, "least_direct_gap_with_spin_orbit_eV": 4.01}, "structure": {"cell": {"a": 5.393, "b": 9.011, "c": 5.789, "beta": 110.18}, "sites": [["Na", "4g", 0, 0.1791, 0], ["Zn", "4h", 0, 0.3362, 0.5], ["Te", "2c", 0, 0, 0.5], ["O", "4i", 0.2326, 0, 0.3078], ["O", "8j", 0.2172, 0.1568, 0.7]], "relaxed_in": "r²SCAN", "starting_structure": "a calculated one, made by putting other elements into a structure from the Materials Project or the Crystallography Open Database and relaxing it with the learned potential PET-OMat"}, "ground_state": {"method": "r²SCAN", "program": "dft", "energy_above_hull_meV_per_atom": 0, "band_gap_eV": 2.69, "band_gap_with_spin_orbit_eV": 2.69, "magnetic_order": "none"}, "run_times": {"this_property": ["HSE06 single point with band energies, 2 runs (11 atoms): 6 s (30 k-points, bands at 2 k-points) and 34 s (84 k-points, bands at 6 k-points) on 16 vCPUs.", "HSE06+SOC single point with band energies (11 atoms, 30 k-points, bands at 2 k-points): 54 s on 16 vCPUs (Intel Xeon).", "Together these used 25 vCPU-minutes."]}}